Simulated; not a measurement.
{"formula": "BaSbSe3", "space_group": "P2_1/c", "property": "Bader charges", "method": {"name": "r²SCAN+rVV10, with Bader's analysis of the density", "program": "our DFT code", "known_error": "In our tests on over 100 crystals, our DFT code's and VASP's mean charges of an element differed by 0.01 e in the median, and by about 0.3 e at most, in perchlorates, where our DFT code's match a calculation with all the electrons."}, "notes": ["Sites are numbered by element in the order of the structure's list, and are given only where an element's atoms differ by 0.05 e or more.", "A Bader charge is not an oxidation state: in a salt it's usually smaller, and in an alloy it also counts how the atoms share the space.", "Our own script averages the atoms' charges, and gives any maximum of the density on a bond between two like atoms of a non-metal or metalloid to those atoms.", "Electrons between the atoms, as in an electride, count as an atom's unless the density has a maximum there.", "The values leave out spin–orbit coupling."], "caution": "The crystal's structure or ground state is in some doubt; see the notes after the results.", "values": {"mean_charges_e": {"Ba": 1.48, "Sb": 0.99, "Se": -0.82}, "charges_of_unlike_sites_e": {"Se1": -0.91, "Se2": -0.78, "Se3": -0.78}, "mean_basin_volumes_Å3": {"Ba": 28.5, "Sb": 22.7, "Se": 33.5}}, "structure": {"cell": {"a": 9.231, "b": 6.761, "c": 11.444, "beta": 121.85}, "sites": [["Ba", "4e", 0.1349, 0.2296, 0.1607], ["Sb", "4e", 0.414, 0.749, 0.404], ["Se", "4e", 0.0857, 0.7027, 0.1909], ["Se", "4e", 0.27, 0.0876, 0.4718], ["Se", "4e", 0.4483, 0.5933, 0.6271]], "relaxed_in": "r²SCAN+rVV10", "starting_structure": "a calculated one from the Alexandria database"}, "ground_state": {"method": "r²SCAN+rVV10", "program": "our DFT code", "energy_above_hull_meV_per_atom": 106, "magnetic_order": "none"}, "notes_on_the_results": {"notes": ["The remaining notes are on the crystal's structure and ground state.", "Another structure of this formula, one from Alexandria in space group P2_12_12_1, lies 102 meV per atom below the crystal.", "The ground state's bands, in r²SCAN+rVV10, touch or overlap only slightly, and that functional can close a real gap."]}, "run_times": {"this_property": ["Our DFT code, r²SCAN+rVV10 single point with Bader charges (20 atoms, 72 k-points): 18 s on 16 vCPUs (AMD EPYC)."]}}